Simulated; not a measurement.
{"material": "amorphous SiO₂/largely crystalline HfO₂ with an oxide layer of 50% In and 50% Li", "family": "dipole layers between amorphous silica and largely crystalline hafnia", "design": {"dopant": "Li", "codopant": "In", "share": 50}, "added_cations_1e14_per_cm2": {"In": 3.63, "Li": 3.63}, "method": "Learned potentials made this structure. NEP89 quenched the two films, and PET-MAD relaxed them, and then, with every mass set to 25 u, melted the middle of the stack at 5000 K, held it at 3200 K for 4.5 ps, cooled it to 1400 K in 9 ps and then to 100 K, and relaxed it. r²SCAN at 500 eV (PAW, Γ point, dipole correction) then relaxed it for up to 12 steps, towards 0.12 eV/Å. Atoms tagged 0 stayed where the potentials put them, and those tagged 2 moved as one body. The undoped stacks' and crystalline oxides' values were calculated beforehand in the DFT code, with the same PAW files. A threshold shift is the vacuum step of a blank, which is the same stack with a layer of HfO₂, less this stack's.", "check_against_measurements": "This method missed its check: for six elements, differences between mean shifts were 0.32 V off, where 0.25 was allowed and predicting no change gives 0.44. That supports a large change's direction, and not its size. The other quantities are unchecked. No measured shift was compared for In. No measured shift was compared for Li.", "limits": "There is no silicon channel, gate metal or fixed charge, and the layer was put at the interface by hand. The potentials have no explicit long-range electrostatics. PET-MAD's energies favour large dipoles more than r²SCAN's do, so it probably exaggerates differences between layers. The slab's free faces can set its gap. The melt's height is fixed by an assumed volume for each oxide, which the added thickness mostly repeats.", "note": "This is one small glass. Its step scatters from glass to glass by 0.6 to 1.2 V, depending on the layer, so only the mean of many is a prediction. A state's shares are as the DFT code divides it among the atoms, and another division would give other shares.", "zero_of_the_shifts": "The blank only adds HfO₂ to HfO₂, which should shift nothing, yet its vacuum step lies 0.26 ± 0.05 V from that of the stack with no layer, for an unknown cause. So the zero of these shifts is unsure by about that much, and those from the blank were mostly more negative than the measured ones.", "threshold_shift_of_all_cells_V": {"mean": -0.662, "standard_error": 0.074, "cells": 127, "mean_from_the_stack_with_no_layer": -0.394}, "r2SCAN": {"vacuum_step_hafnia_less_silica_eV": -1.095, "slab_gap_eV": 3.097, "highest_filled_state_shares": {"Si": 0.0, "O": 0.95, "Hf": 0.04, "In": 0.0, "Li": 0.0}, "lowest_empty_state_shares": {"Si": 0.06, "O": 0.56, "Hf": 0.03, "In": 0.34, "Li": 0.01}, "threshold_shift_V": -0.746, "largest_force_left_eV_per_angstrom": 0.251, "dopants": {"In": {"effective_coordination_number": 4.27, "oxygen_bond_angstrom": 2.097, "share_of_its_oxygens_on_Si": 0.73, "share_of_its_oxygens_on_Hf": 0.47}, "Li": {"effective_coordination_number": 3.68, "oxygen_bond_angstrom": 2.031, "share_of_its_oxygens_on_Si": 0.5, "share_of_its_oxygens_on_Hf": 0.69}}, "Si_O_Si_bridges": 36, "oxygens_on_one_Si": 24, "O_O_bonds": 0}, "structure_from_the_learned_potentials": {"cell_angstrom": [10.5, 10.5, 28.0], "elements": "Si O O O O Si Si O O O Si O Si O O Si Si O Si Si O O O O O O O Si O O Si O O O O O O O Si O Si Si O O Si O Si O O O O Si O O O O Si O O O Si O O Si O O Si O O Si Si Si O O O O Hf O O Hf Hf O O O O O Hf O O O O O Hf O O O Hf O O O O O O Hf O O Hf Hf Hf O O O O O Hf O O Hf Hf Hf O O Hf O O Hf O O O O Hf Hf O O Hf O Hf O Hf Hf O Hf Hf O O O O O In O In Li In Li O Li In Li O O", "tags": "1111101001001000110101010100110100111100100110101001001000011110010110111121112112111211121211222122111121221212211111122222212121221122221222221111111111111111", "positions_angstrom": [[0.435, 4.204, 15.411], [10.482, 5.54, 14.667], [1.449, 0.699, 11.791], [8.151, 9.932, 12.32], [6.644, 1.752, 10.264], [1.683, 9.349, 5.809], [9.181, 6.842, 9.513], [3.358, 4.165, 8.405], [4.925, 0.256, 5.567], [8.476, 8.076, 10.322], [9.61, 0.079, 5.994], [5.833, 0.377, 8.034], [5.201, 2.384, 10.659], [0.012, 7.313, 8.686], [5.95, 8.423, 5.238], [5.747, 9.278, 8.304], [8.189, 2.194, 9.92], [5.37, 3.979, 10.813], [7.364, 8.308, 6.082], [6.045, 1.708, 15.788], [2.105, 6.207, 7.653], [0.364, 4.047, 12.001], [8.967, 1.576, 5.816], [10.299, 0.467, 14.439], [4.511, 8.769, 7.358], [5.235, 8.825, 9.816], [7.072, 8.589, 7.665], [4.584, 9.181, 5.764], [9.315, 1.245, 10.545], [2.786, 8.807, 11.13], [1.116, 0.447, 8.114], [6.859, 8.55, 15.138], [8.209, 4.13, 6.506], [3.106, 8.949, 5.086], [9.638, 5.892, 10.726], [1.806, 6.425, 12.509], [8.492, 3.65, 10.559], [4.859, 1.587, 12.042], [8.014, 2.541, 6.738], [8.266, 6.064, 8.406], [8.91, 8.579, 11.83], [0.682, 6.831, 7.281], [0.907, 7.991, 6.203], [0.038, 9.09, 11.6], [4.088, 7.858, 10.498], [1.533, 2.036, 8.099], [1.468, 0.26, 14.695], [8.243, 2.182, 8.31], [1.745, 5.098, 10.195], [2.145, 10.183, 7.121], [6.48, 2.259, 6.33], [1.414, 9.761, 11.006], [10.131, 0.107, 7.551], [10.202, 5.732, 6.625], [0.129, 2.866, 14.568], [7.892, 6.78, 5.912], [8.597, 5.654, 6.856], [3.987, 2.076, 7.139], [8.492, 9.428, 5.674], [8.508, 4.727, 12.94], [1.7, 4.988, 11.826], [3.705, 6.671, 9.491], [1.866, 4.147, 16.2], [5.31, 1.259, 6.771], [0.48, 10.253, 5.115], [3.814, 2.046, 9.744], [3.064, 2.584, 8.338], [1.305, 10.153, 9.476], [4.487, 7.122, 11.899], [2.675, 5.5, 8.972], [5.452, 9.353, 15.063], [9.341, 4.557, 11.592], [2.046, 9.003, 18.029], [1.749, 9.43, 13.827], [1.855, 9.28, 21.1], [8.778, 7.468, 12.975], [8.486, 6.114, 14.414], [6.868, 8.077, 18.044], [8.854, 9.28, 21.098], [9.526, 1.853, 15.966], [1.856, 4.485, 18.271], [3.606, 8.954, 22.913], [7.068, 0.003, 19.277], [3.578, 5.035, 19.303], [0.069, 10.34, 19.322], [1.851, 1.307, 20.898], [2.902, 7.905, 13.372], [2.868, 2.489, 18.251], [0.023, 4.759, 19.113], [5.354, 4.028, 21.099], [6.208, 5.602, 14.057], [8.855, 4.032, 21.102], [5.427, 9.488, 18.473], [7.574, 2.219, 15.597], [3.604, 1.261, 22.853], [0.103, 6.513, 22.863], [3.606, 10.393, 21.382], [7.178, 5.386, 19.272], [7.105, 6.512, 22.858], [1.856, 4.032, 21.097], [9.388, 7.506, 15.818], [8.676, 0.044, 16.92], [3.824, 0.215, 19.163], [4.763, 2.269, 18.824], [0.107, 3.702, 22.912], [7.749, 5.387, 16.383], [5.354, 7.807, 22.489], [0.104, 10.395, 21.383], [8.894, 0.93, 18.82], [7.103, 3.702, 22.914], [2.595, 7.265, 15.171], [0.104, 8.955, 22.912], [8.852, 1.308, 20.902], [8.161, 2.725, 18.407], [5.325, 6.006, 18.749], [4.684, 9.213, 16.512], [4.702, 6.226, 16.849], [8.669, 4.569, 18.164], [8.11, 8.651, 16.629], [8.854, 7.808, 22.489], [8.856, 6.559, 20.904], [3.606, 6.512, 22.861], [5.354, 2.556, 22.488], [5.352, 1.307, 20.902], [0.104, 1.262, 22.855], [1.74, 0.453, 18.273], [7.103, 8.953, 22.913], [2.487, 1.465, 14.315], [5.352, 6.555, 20.905], [4.584, 8.933, 13.811], [8.854, 2.556, 22.488], [1.854, 7.809, 22.492], [1.637, 0.267, 16.281], [4.335, 7.849, 18.825], [0.105, 5.147, 21.389], [5.355, 9.278, 21.096], [3.605, 5.145, 21.387], [7.105, 1.26, 22.859], [3.149, 7.65, 17.048], [7.105, 5.144, 21.387], [1.853, 6.559, 20.908], [1.855, 2.556, 22.484], [7.106, 10.394, 21.385], [3.604, 3.702, 22.912], [5.605, 1.178, 17.319], [5.859, 0.421, 14.797], [5.006, 2.881, 15.349], [0.047, 1.703, 17.724], [9.805, 0.757, 12.431], [2.995, 4.118, 12.396], [5.155, 5.163, 12.398], [3.064, 2.665, 15.707], [2.915, 2.029, 12.451], [0.668, 7.091, 15.457], [5.471, 3.892, 17.978], [6.262, 0.226, 12.612], [5.807, 4.719, 15.921], [1.618, 7.735, 19.392], [1.818, 6.379, 17.78], [9.841, 3.894, 16.603]]}, "structure_after_r2SCAN": {"cell_angstrom": [10.5, 10.5, 28.0], "elements": "Si O O O O Si Si O O O Si O Si O O Si Si O Si Si O O O O O O O Si O O Si O O O O O O O Si O Si Si O O Si O Si O O O O Si O O O O Si O O O Si O O Si O O Si O O Si Si Si O O O O Hf O O Hf Hf O O O O O Hf O O O O O Hf O O O Hf O O O O O O Hf O O Hf Hf Hf O O O O O Hf O O Hf Hf Hf O O Hf O O Hf O O O O Hf Hf O O Hf O Hf O Hf Hf O Hf Hf O O O O O In O In Li In Li O Li In Li O O", "tags": "1111101001001000110101010100110100111100100110101001001000011110010110111121112112111211121211222122111121221212211111122222212121221122221222221111111111111111", "positions_angstrom": [[-0.091, 3.697, 15.204], [10.061, 5.151, 14.663], [1.423, 0.702, 11.734], [8.333, 10.018, 12.434], [6.654, 1.68, 10.27], [1.683, 9.349, 5.809], [9.169, 6.884, 9.518], [3.358, 4.165, 8.405], [4.925, 0.256, 5.567], [8.514, 8.119, 10.386], [9.61, 0.079, 5.994], [5.833, 0.377, 8.034], [5.199, 2.3, 10.636], [0.012, 7.313, 8.686], [5.95, 8.423, 5.238], [5.747, 9.278, 8.304], [8.187, 2.169, 9.917], [5.347, 3.896, 10.76], [7.364, 8.308, 6.082], [5.671, 1.228, 15.686], [2.105, 6.207, 7.653], [0.227, 3.983, 11.951], [8.967, 1.576, 5.816], [10.374, 0.064, 14.584], [4.511, 8.769, 7.358], [5.236, 8.81, 9.811], [7.072, 8.589, 7.665], [4.584, 9.181, 5.764], [9.328, 1.287, 10.601], [2.777, 8.781, 11.087], [1.116, 0.447, 8.114], [6.76, 8.07, 15.316], [8.209, 4.13, 6.506], [3.106, 8.949, 5.086], [9.621, 5.897, 10.698], [1.629, 6.317, 12.408], [8.415, 3.67, 10.459], [4.869, 1.507, 12.034], [8.014, 2.541, 6.738], [8.266, 6.064, 8.406], [8.991, 8.612, 11.918], [0.682, 6.831, 7.281], [0.907, 7.991, 6.203], [0.134, 8.95, 11.659], [4.062, 7.849, 10.462], [1.533, 2.036, 8.099], [1.53, 0.165, 14.711], [8.243, 2.182, 8.31], [1.691, 5.03, 10.129], [2.145, 10.183, 7.121], [6.48, 2.259, 6.33], [1.394, 9.74, 10.998], [10.131, 0.107, 7.551], [10.202, 5.732, 6.625], [-0.581, 2.471, 14.185], [7.892, 6.78, 5.912], [8.597, 5.654, 6.856], [3.987, 2.076, 7.139], [8.492, 9.428, 5.674], [8.271, 4.791, 12.769], [1.59, 4.876, 11.748], [3.702, 6.668, 9.444], [1.318, 3.628, 16.058], [5.31, 1.259, 6.771], [0.48, 10.253, 5.115], [3.812, 1.988, 9.722], [3.064, 2.584, 8.338], [1.271, 10.121, 9.464], [4.41, 7.035, 11.819], [2.675, 5.5, 8.972], [5.314, 8.805, 15.153], [9.228, 4.567, 11.514], [1.686, 8.624, 17.796], [2.116, 9.55, 13.711], [1.576, 8.801, 20.971], [8.709, 7.488, 13.049], [8.187, 6.033, 14.357], [6.386, 7.399, 18.177], [8.574, 8.801, 20.97], [9.142, 1.236, 15.814], [1.567, 4.092, 18.107], [3.326, 8.475, 22.784], [6.838, -0.59, 19.133], [3.298, 4.606, 19.167], [-0.203, 9.913, 19.213], [1.572, 0.828, 20.77], [2.716, 7.728, 13.311], [2.604, 2.142, 18.147], [-0.274, 4.277, 18.908], [5.075, 3.549, 20.97], [6.051, 5.355, 14.038], [8.576, 3.553, 20.973], [5.05, 8.985, 18.542], [7.21, 1.63, 15.413], [3.325, 0.782, 22.724], [-0.176, 6.034, 22.734], [3.327, 9.914, 21.253], [6.888, 4.851, 19.175], [6.826, 6.033, 22.729], [1.576, 3.552, 20.968], [9.152, 7.082, 16.031], [8.321, -0.488, 16.857], [3.498, -0.236, 19.088], [4.491, 1.955, 18.714], [-0.172, 3.223, 22.783], [7.442, 5.042, 16.366], [5.075, 7.328, 22.36], [-0.176, 9.916, 21.254], [8.616, 0.449, 18.706], [6.824, 3.223, 22.785], [2.065, 7.117, 15.047], [-0.176, 8.476, 22.783], [8.573, 0.829, 20.773], [7.862, 2.212, 18.286], [5.08, 5.646, 18.596], [4.508, 8.754, 16.577], [4.358, 5.809, 16.688], [8.346, 4.076, 18.012], [7.848, 8.082, 16.942], [8.574, 7.329, 22.36], [8.576, 6.08, 20.776], [3.327, 6.032, 22.732], [5.075, 2.077, 22.359], [5.073, 0.828, 20.773], [-0.175, 0.782, 22.726], [1.512, 0.039, 18.174], [6.823, 8.474, 22.784], [2.045, 1.638, 14.221], [5.073, 6.076, 20.776], [4.516, 8.045, 14.043], [8.575, 2.077, 22.359], [1.574, 7.33, 22.364], [2.049, 0.183, 16.228], [3.851, 7.388, 18.788], [-0.174, 4.668, 21.261], [5.076, 8.799, 20.968], [3.326, 4.666, 21.258], [6.826, 0.782, 22.73], [2.845, 7.261, 16.85], [6.826, 4.665, 21.258], [1.574, 6.08, 20.779], [1.575, 2.078, 22.356], [6.826, 9.916, 21.256], [3.325, 3.224, 22.784], [5.27, 0.816, 17.247], [5.477, -0.118, 14.739], [4.704, 2.452, 15.216], [-0.227, 1.104, 17.466], [9.906, 1.014, 12.546], [2.912, 4.051, 12.318], [5.062, 5.104, 12.3], [2.72, 2.218, 15.877], [2.944, 1.955, 12.477], [0.387, 6.466, 15.739], [5.208, 3.515, 17.815], [6.443, 0.248, 12.655], [5.548, 4.304, 15.782], [1.659, 7.376, 19.332], [1.517, 5.958, 17.542], [9.339, 3.253, 16.368]]}, "run_times": ["melt and quench of 2 cells with the learned potential PET-MAD, 64 runs (160 atoms): 4,083 to 8,524 s each on 4 vCPUs (AMD EPYC).", "r²SCAN relaxation, 127 runs (160 atoms): 105 to 904 s each on 16 vCPUs (AMD EPYC, Intel Xeon).", "HSE06 single point, 4 runs (160 atoms): 442 to 1,433 s each on 16 vCPUs (AMD EPYC, Intel Xeon)."]}